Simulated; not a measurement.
{"material": "amorphous Ta₆₁Si₃₉ oxide", "family": "amorphous high-κ oxides", "design": {"base": "Ta", "second": "Si", "second_percent": 39, "third": null, "third_percent": 0, "fourth": null, "fourth_percent": 0, "nitrogen": 0}, "nominal_atomic_percent": {"O": 69.74, "Si": 11.8, "Ta": 18.46}, "method": "One cell of this glass, which learned potentials quenched from the melt and DFT then relaxed. One cell's values scatter about the glass's. Springs kept the hot anions from pairing. So fast a quench leaves more disorder than a real glass has, and the composition may really crystallise or unmix. VASP then calculated the cells in r²SCAN+rVV10 at one k-point, without spin. A cell counts as relaxed if no force is over 0.15 eV/Å. A learned potential proposes how the ions follow a strain or a field, and directions in which it slides are pinned. That can leave one cell's modulus a fifth too high. The moduli are Voigt's averages, an upper bound. Neighbours are counted within 1.32 times the cation's usual distance to its three nearest anions, and their means are over the cations. The mean bond length averages each kind of bond's median. The formation energy is from the elements' crystals and molecules, whose runs had their own cutoff and k-meshes, with no correction. The electrons' responses are plain r²SCAN's. The spectrum is of independent electrons on a finer mesh, with the empty bands raised by HSE06's shift. Tauc's line is fitted where α is 30,000 to 200,000 per cm, and no gap is given where it ends well below the cells' lowest transitions. The index is at 633 nm, from ε∞ in a finite field, with that spectrum's dispersion.", "check_against_measurements": {"summary": "Against measurements on dense films and bulk glasses of oxides and oxynitrides, this method's mean error, and its root-mean-square error in a change, were: density 1% low and 5% (45 cases); Young's modulus 18% low and 21% (29 cases); index 1% high and 3% (34 cases); dielectric constant κ 3% low and 37% (76 cases); Tauc gap 13% low and 23% (31 cases, and 1 with no value). Over amorphous materials of all sorts, they were 1% high and 2% for 50 bond lengths, and 1% high and 13% for 53 coordination numbers. No formation energy or thermal conductivity was compared.", "properties": {"density": {"bar": "met", "least_change_taken_as_resolved": "12%"}, "Young's modulus": {"bar": "missed, with an error in a change of 21% (23% among films), against a bar of 11% and 64% for predicting no change", "least_change_taken_as_resolved": "26%"}, "refractive index": {"bar": "missed, with an error in a change of 4.1% among films, against a bar of 3.5% and 19% for predicting no change", "least_change_taken_as_resolved": "7%"}, "dielectric constant κ": {"bar": "missed, with an error in a change of 37% (45% among films), against a bar of 15% and 90% for predicting no change", "least_change_taken_as_resolved": "57%"}, "Tauc gap": {"bar": "missed, with an error in a change of 23%, against a bar of 9% and 39% for predicting no change", "least_change_taken_as_resolved": "26%"}, "mean bond length": {"bar": "missed, with an error in a change of 2.7% among films, against a bar of 2% and 22% for predicting no change", "least_change_taken_as_resolved": "4%"}, "mean coordination number": {"bar": "missed, with an error in a change of 13% (15% among films), against a bar of 10% and 69% for predicting no change", "least_change_taken_as_resolved": "17%"}}}, "atoms_in_the_cell": {"O": 67, "Si": 11, "Ta": 18}, "density_g_per_cm3": 5.493, "youngs_modulus_gpa": 72.6, "mean_coordination": 4.828, "mean_bond_length_angstrom": 1.827, "formation_energy_ev_per_atom": -2.995, "static_dielectric_constant": 9.732, "refractive_index": 1.842, "tauc_gap_ev": 4.99, "bulk_modulus_gpa": 52.028, "shear_modulus_gpa": 28.641, "electronic_dielectric_constant": 3.288, "hse06_gap_between_levels_at_gamma_ev": 5.054, "failures": [], "structure_from_the_learned_potential": {"cubic_cell_side_angstrom": 11.224, "positions_angstrom": {"O": [[7.818, 0.496, 2.783], [0.852, 2.038, 5.681], [2.97, 0.561, 10.949], [7.94, 4.059, 6.92], [6.498, 5.428, 5.216], [2.606, 0.266, 3.067], [5.122, 0.238, 8.42], [9.668, 8.612, 8.244], [9.57, 8.157, 2.702], [0.644, 4.113, 0.623], [11.088, 5.674, 9.935], [0.036, 6.864, 4.524], [5.274, 0.797, 1.514], [4.437, 9.416, 6.716], [9.023, 2.877, 1.658], [7.003, 2.832, 4.817], [2.405, 4.963, 10.052], [8.307, 7.36, 4.925], [5.293, 9.179, 0.325], [2.704, 2.668, 1.324], [1.772, 8.024, 9.31], [1.407, 3.98, 3.105], [5.696, 0.154, 4.607], [6.935, 7.626, 10.175], [8.797, 6.238, 8.886], [4.517, 8.22, 9.309], [1.515, 4.349, 7.127], [3.953, 3.65, 7.588], [7.209, 4.917, 1.908], [9.744, 5.456, 2.196], [10.289, 8.454, 0.217], [1.95, 8.322, 6.372], [8.826, 11.085, 5.391], [1.648, 9.614, 1.01], [3.957, 4.806, 2.739], [11.207, 10.874, 6.858], [4.957, 6.44, 0.08], [3.497, 6.575, 7.566], [5.702, 9.548, 2.851], [6.798, 0.145, 10.732], [5.18, 3.637, 0.742], [0.381, 10.158, 9.89], [9.7, 3.748, 8.853], [8.802, 4.794, 11.069], [4.52, 2.182, 9.889], [11.012, 0.316, 3.851], [9.569, 2.016, 6.924], [8.938, 4.848, 4.588], [7.581, 2.18, 8.749], [3.479, 8.314, 3.804], [9.345, 2.034, 4.222], [1.027, 9.18, 3.656], [2.726, 10.327, 8.474], [9.113, 0.121, 9.024], [3.576, 1.057, 6.342], [2.043, 1.898, 8.336], [2.468, 5.953, 4.538], [10.175, 10.68, 1.677], [7.97, 9.487, 1.079], [1.362, 6.776, 0.482], [6.894, 7.221, 7.133], [5.765, 7.996, 4.964], [7.23, 9.691, 8.423], [3.187, 3.467, 4.937], [0.287, 1.766, 1.861], [6.817, 0.651, 6.711], [5.499, 6.973, 2.611]], "Si": [[9.497, 9.178, 1.461], [8.712, 4.48, 1.415], [1.223, 3.104, 1.75], [6.854, 6.98, 5.525], [8.677, 2.989, 7.874], [2.769, 4.547, 3.812], [5.068, 8.219, 3.529], [7.631, 4.255, 5.344], [1.095, 5.367, 10.936], [5.387, 7.86, 10.608], [9.589, 5.112, 9.7]], "Ta": [[2.426, 2.653, 6.48], [5.024, 11.135, 6.392], [1.127, 10.731, 2.596], [7.866, 7.879, 8.557], [0.911, 8.523, 10.962], [1.836, 7.748, 4.638], [9.627, 1.287, 2.527], [4.242, 1.997, 0.504], [5.377, 5.341, 1.593], [10.48, 0.947, 5.64], [7.084, 0.335, 8.937], [7.419, 0.958, 4.762], [3.297, 0.795, 9.154], [9.612, 6.533, 3.789], [2.877, 4.972, 8.199], [3.152, 8.519, 8.004], [10.461, 10.264, 8.477], [6.33, 10.42, 1.302]]}}, "structure_relaxed_by_dft": {"cubic_cell_side_angstrom": 11.192, "positions_angstrom": {"O": [[7.793, 0.451, 2.745], [0.83, 2.055, 5.65], [2.948, 0.575, 10.921], [7.894, 4.058, 6.901], [6.439, 5.41, 5.201], [2.619, 0.288, 3.077], [5.11, 0.22, 8.391], [9.645, 8.595, 8.242], [9.526, 8.136, 2.711], [0.627, 4.086, 0.618], [11.073, 5.679, 9.916], [0.032, 6.839, 4.538], [5.273, 0.818, 1.531], [4.41, 9.377, 6.691], [9.013, 2.862, 1.652], [6.969, 2.817, 4.793], [2.42, 4.928, 10.041], [8.269, 7.329, 4.931], [5.265, 9.17, 0.344], [2.711, 2.68, 1.325], [1.76, 7.973, 9.269], [1.383, 3.96, 3.105], [5.67, 0.138, 4.594], [6.931, 7.63, 10.168], [8.776, 6.215, 8.849], [4.505, 8.203, 9.288], [1.528, 4.368, 7.115], [3.958, 3.628, 7.572], [7.198, 4.888, 1.916], [9.731, 5.447, 2.183], [10.272, 8.387, 0.223], [1.921, 8.316, 6.367], [8.802, 11.016, 5.369], [1.681, 9.58, 1.014], [3.924, 4.787, 2.699], [11.191, 10.837, 6.828], [4.933, 6.435, 0.08], [3.532, 6.564, 7.506], [5.703, 9.526, 2.857], [6.779, 0.144, 10.709], [5.187, 3.641, 0.705], [0.387, 10.128, 9.901], [9.706, 3.743, 8.804], [8.79, 4.765, 11.027], [4.533, 2.162, 9.845], [10.965, 0.316, 3.822], [9.51, 1.999, 6.887], [8.889, 4.82, 4.558], [7.562, 2.194, 8.742], [3.456, 8.325, 3.775], [9.287, 1.997, 4.207], [0.998, 9.176, 3.641], [2.705, 10.295, 8.46], [9.094, 0.13, 8.996], [3.539, 1.06, 6.352], [2.006, 1.914, 8.319], [2.466, 5.954, 4.513], [10.158, 10.631, 1.65], [7.948, 9.437, 1.044], [1.392, 6.741, 0.517], [6.835, 7.181, 7.135], [5.734, 7.989, 4.964], [7.22, 9.675, 8.373], [3.185, 3.461, 4.917], [0.315, 1.72, 1.842], [6.8, 0.675, 6.689], [5.49, 6.955, 2.616]], "Si": [[9.47, 9.132, 1.448], [8.7, 4.462, 1.408], [1.219, 3.085, 1.745], [6.808, 6.959, 5.525], [8.65, 2.995, 7.845], [2.753, 4.541, 3.794], [5.043, 8.206, 3.525], [7.58, 4.242, 5.322], [1.109, 5.345, 10.918], [5.375, 7.859, 10.592], [9.582, 5.1, 9.664]], "Ta": [[2.401, 2.672, 6.465], [4.993, 11.106, 6.378], [1.148, 10.725, 2.563], [7.84, 7.854, 8.535], [0.927, 8.482, 10.938], [1.813, 7.748, 4.622], [9.597, 1.252, 2.503], [4.244, 2.001, 0.502], [5.368, 5.332, 1.586], [10.451, 0.931, 5.622], [7.071, 0.347, 8.91], [7.397, 0.942, 4.766], [3.279, 0.803, 9.12], [9.58, 6.513, 3.787], [2.908, 4.975, 8.188], [3.143, 8.486, 7.968], [10.453, 10.239, 8.466], [6.334, 10.409, 1.322]]}}, "run_times": ["melt and quench on the learned potential PET-MAD-S 1.6 (with VASP's single points, to correct its pressure), 6 runs (96 to 99 atoms): 4,635 to 9,447 s each on 4 vCPUs (AMD EPYC).", "r²SCAN+rVV10 relaxation in VASP, 6 runs (96 to 99 atoms): 277 to 2,237 s each on 16 vCPUs (AMD EPYC, Intel Xeon).", "r²SCAN response to a field in VASP, 4 runs (96 to 99 atoms): 1,302 to 2,199 s each on 16 vCPUs (AMD EPYC, Intel Xeon).", "r²SCAN+rVV10 force constants in VASP, 4 runs (96 to 99 atoms): 519 to 772 s each on 16 vCPUs (AMD EPYC, Intel Xeon).", "r²SCAN+rVV10 elastic constants in VASP, 6 runs (96 to 99 atoms): 860 to 1,251 s each on 16 vCPUs (AMD EPYC, Intel Xeon).", "HSE06 levels in VASP, 4 runs (96 to 99 atoms): 177 to 342 s each on 16 vCPUs (AMD EPYC, Intel Xeon).", "r²SCAN optical spectrum in VASP, 4 runs (96 to 99 atoms): 544 to 957 s each on 16 vCPUs (AMD EPYC, Intel Xeon).", "r²SCAN response to a field in VASP (again, by damped steps, as the Born charges had missed their sum rule), 2 runs (96 to 99 atoms): 2,467 to 2,967 s each on 16 vCPUs (Intel Xeon)."]}